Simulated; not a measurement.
{"formula": "Sc2In4O9", "space_group": "P-3c1", "property": "self-trapping of a carrier as a small polaron", "of": {"carrier": "electron"}, "method": {"name": "r²SCAN supercell at one k-point, searched from several distortions in PBEsol, with the carrier's self-interaction avoided by taking its energy from an orbital of the distorted, neutral cell and its forces from a run with a twentieth of it", "program": "VASP 6.6.1, with our DFT code for the permittivities", "known_error": "In 34 cases in oxides and halides, of which only three were free holes, it agreed with measurement on whether a carrier traps itself."}, "notes": ["A starting distortion around a single atom was calculated for In, and for no other element.", "Only a few of the crystal's bonds and sites were distorted, so a trap elsewhere isn't ruled out.", "The remaining notes are on the crystal's structure and ground state.", "The gap in r²SCAN is typically 20 to 30% too narrow, by our tests."], "structure": {"cell": {"a": 5.441, "c": 14.524}, "sites": [["Sc", "4c", 0, 0, 0.1448], ["In", "4d", "1/3", "2/3", 0.0233], ["In", "4d", "1/3", "2/3", 0.3096], ["O", "6f", 0.2903, 0, 0.25], ["O", "12g", 0.0359, 0.3604, 0.9161]], "relaxed_in": "r²SCAN", "starting_structure": "a calculated one from the Alexandria database"}, "values": {"trapping_energy_eV": 0.0}, "ground_state": {"method": "r²SCAN", "program": "our DFT code", "energy_above_hull_meV_per_atom": 41, "magnetic_order": "none"}, "notes_on_the_results": {"notes": ["The supercell has 120 atoms, and its images lie 10.9 Å apart. In that cell, at one mean-value k-point, away from Γ, VASP relaxed three starting distortions with PBEsol, in which none bound the electron, and then the likeliest of them with r²SCAN. In r²SCAN, at that k-point, the undistorted cell's lowest empty orbital is 48% on O, 42% on In and 9% on Sc, counting only what lies within spheres about the atoms, which would miss much of it if it is s-like.", "No self-trapped electron was found. From the likeliest starting structure it spread too far to count as localised in both functionals, even when the forces that it exerts on the atoms were artificially increased. So the trapping energy is given as 0. A large polaron, wider than the cell, isn't ruled out."]}, "run_times": {"this_property": ["Our DFT code, r²SCAN single point (30 atoms, 36 k-points): 14 s on 4 vCPUs (Intel Xeon).", "Our DFT code, r²SCAN DFPT Γ-point phonons, permittivity and Born charges with their ground state (30 atoms, 36 k-points, further k-points of its own for the field's response): 2.0 min on 16 vCPUs (Intel Xeon).", "pydefect, finite-size charge corrections, 3 runs: 2 s each on 4 vCPUs, summing to 6 s."]}}